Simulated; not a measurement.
{"formula": "Al2SbAs", "space_group": "I-42d", "property": "point defect", "of": {"defect": "As on Sb's site"}, "method": {"name": "HSE06 supercell at one k-point, with the atoms held where r²SCAN+rVV10 left them after a search in PBEsol, and corrected for its size", "program": "VASP 6.6.1, with our DFT code for the band gap and the permittivities, and pydefect 0.10.1 for the correction", "known_error": "This sort of defect wasn't checked systematically, but donors' levels deeper than 0.1 eV were 0.3 eV from measured ones on average, and anion vacancies' 0.5 eV."}, "notes": ["Charges from +2 to −2 were calculated, in a supercell of 48 atoms whose images lie 11.1 Å apart. There, at one mean-value k-point, away from Γ, VASP relaxed twelve defect structures with PBEsol, and then, with r²SCAN+rVV10, the best at each charge that the defect held. A relaxation stops, often at its first step in the second functional, once it is predicted to gain under 4 meV more in the first or 8 meV in the second, and that gain is counted. One that runs out of steps may have up to 50 meV left. The size correction (after Kumagai and Oba) uses a static permittivity of 11.0 to 11.1 by axis.", "An electron that might trap itself beside it wasn't sought. Only the nearest neighbours are listed, so longer bonds may be left out.", "The remaining notes are on the crystal's structure and ground state.", "The gap in r²SCAN+rVV10 is typically 20 to 30% too narrow, by our tests.", "With spin–orbit coupling a gap in r²SCAN+rVV10 is usually too narrow, so it needn't be nearer the real one than the gap without."], "structure": {"cell": {"a": 5.914, "c": 11.784}, "sites": [["Al", "8d", 0.2763, 0.25, 0.125], ["Sb", "4a", 0, 0, 0], ["As", "4b", 0, 0, 0.5]], "relaxed_in": "r²SCAN+rVV10", "starting_structure": "a calculated one from the Alexandria database"}, "values": {"host_band_gap_eV": 1.83, "stable_charges": [0], "transition_levels": []}, "ground_state": {"method": "r²SCAN+rVV10", "program": "our DFT code", "energy_above_hull_meV_per_atom": 18, "magnetic_order": "none"}, "notes_on_the_results": {"notes": ["VASP then ran HSE06 on one of the defect's structures and on the perfect cell, with the atoms held. Those are the states that were stable in r²SCAN or might become so, and the hybrid hasn't tested any other charge. The valence-band top is the perfect cell's highest level, moved by r²SCAN's step from its k-point to the true top, and the gap of 1.8 eV is HSE06's by our DFT code. These values leave out spin–orbit coupling, which narrows the ground state's gap by 0.14 eV.", "The defect is neutral at every Fermi level, with no level found in the gap. No positive state was found to be stable in the gap. No negative state was found to be stable in the gap.", "Counting from the valence-band top, the study from r²SCAN+rVV10's energies, in the same gap, has no level in the gap.", "At a charge of 0, it has 4 Al at 2.51 Å, where Sb had 4 Al at 2.65 Å."]}, "run_times": {"this_property": ["Our DFT code, r²SCAN single point, 2 runs (8 atoms): 6 s (75 k-points) and 6 s (200 k-points) on 4 vCPUs.", "Our DFT code, r²SCAN single point with band energies, 3 runs (8 atoms): from 7 s (75 k-points, bands at 49 k-points) to 8 s (5×5×5 k-mesh, bands at 4 k-points) on 4 vCPUs, summing to 22 s.", "Our DFT code, HSE06 single point with band energies (8 atoms, 75 k-points, bands at 2 k-points): 37 s on 16 vCPUs (AMD EPYC).", "Our DFT code, r²SCAN DFPT Γ-point phonons, permittivity and Born charges with their ground state (8 atoms, 75 k-points, 7×7×7 k-mesh for the density and further k-points of its own for the field's response): 34 s on 16 vCPUs (AMD EPYC).", "pydefect, finite-size charge corrections, 11 runs: 2 to 3 s each on 4 vCPUs (AMD EPYC), summing to 27 s.", "Its runs, timed or not, include those on the perfect crystal, and the semilocal search for the defect's structures."]}}